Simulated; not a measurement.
{"formula": "FrAu", "space_group": "Cmcm", "property": "band gap", "method": {"name": "HSE06, without phonons or spin–orbit coupling, but for the values that name the coupling", "program": "dft", "known_error": "In our tests HSE06 closed several narrow gaps, of up to 0.3 eV, and an optical one of 0.75 eV. A zero can also be false where the real crystal has a lower symmetry."}, "notes": ["The remaining notes are on the crystal's structure and ground state.", "Nearly all the compounds of Fr from which the hull is built are copies of like elements' compounds, so a missing competing phase is likelier than usual."], "caution": "The crystal's structure or ground state is in some doubt; see the notes after the results.", "structure": {"cell": {"a": 5.141, "b": 12.873, "c": 5.018}, "sites": [["Fr", "4c", 0, 0.1432, 0.25], ["Au", "4c", 0, 0.4422, 0.25]], "relaxed_in": "r²SCAN", "starting_structure": "a guess, made by putting other elements into another crystal's structure, with its cell estimated from like compounds, by learned potentials and a fit to DFT's volumes"}, "values": {"band_gap_eV": 0.0, "band_gap_with_spin_orbit_eV": 0.0}, "ground_state": {"method": "r²SCAN", "program": "dft", "energy_above_hull_meV_per_atom": 0, "band_gap_eV": 0.0, "band_gap_with_spin_orbit_eV": 0.0, "magnetic_order": "none"}, "notes_on_the_results": {"notes": ["The valence and conduction bands overlap, by at least 0.09 eV.", "When HSE06 is made self-consistent with spin–orbit coupling, any gap is still under 0.05 eV.", "The remaining notes are on the crystal's structure and ground state.", "An estimate puts this formula's other structure higher. It rests on a stored DFT result in the DFT code's r²SCAN.", "The ground state's bands, in r²SCAN, touch or overlap only slightly, and that functional can close a real gap."]}, "run_times": {"this_property": ["HSE06 single point with band energies (4 atoms, 162 k-points, bands at 5 k-points): 25 s on 16 vCPUs (Intel Xeon).", "HSE06+SOC single point with band energies (4 atoms, 162 k-points, bands at 2 k-points): 4.0 h on 32 vCPUs (Intel Xeon).", "Together these used 127 vCPU-hours."]}}